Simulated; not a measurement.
{"formula": "C16H16BLiO20", "space_group": "I-4", "property": "refractive index and optical absorption", "method": {"name": "r²SCAN+rVV10 by independent particles, moved to HSE06's gap, without excitons, local fields, phonons or spin–orbit coupling", "program": "dft", "known_error": "In our tests on three crystals of molecules or rare-gas atoms the refractive index was 6 to 9% too high, partly because their relaxed cells are denser than the measured ones."}, "notes": ["The onsets rest on HSE06's gap, which is too narrow in such crystals, and leave out excitons, which lower a real edge and so take back much of that error, or reverse it. In our two tests, that gap lay 0.3 and 0.4 eV above the measured edge of absorption.", "Coordinates of k are in the reciprocal axes of the conventional cell.", "The remaining notes are on the crystal's structure and ground state.", "In a crystal of molecules, the gap in r²SCAN+rVV10 was typically 35 to 45% narrower than by G₀W₀ in our tests."], "caution": "Some of these results are doubtful; see the notes after them.", "values": {"refractive_index_at_long_wavelengths": 1.54, "electronic_permittivity": 2.36, "refractive_index_at_589_nm": 1.55, "refractive_index_at_589_nm_by_polarisation": {"across c": 1.52, "along c": 1.6}, "birefringence_at_long_wavelengths": 0.076, "birefringence_at_589_nm": 0.082, "abbe_number": 64, "onset_of_direct_absorption_at_1_per_μm_eV": 5.51, "onset_above_band_gap_eV": 0.05, "onset_of_direct_absorption_at_10_per_μm_eV": 6.41, "direct_absorption_at_589_nm_per_μm": 0, "efficiency_of_an_ideal_solar_cell_0.5_μm_thick_by_direct_absorption_percent": 0.0}, "structure": {"cell": {"a": 10.052, "c": 10.541}, "sites": [["Li", "2a", 0, 0, 0], ["H", "8g", 0.0468, 0.1779, 0.2974], ["H", "8g", 0.0798, 0.8376, 0.6126], ["H", "8g", 0.0755, 0.6945, 0.7929], ["H", "8g", 0.19, 0.8002, 0.8757], ["B", "2c", 0, 0.5, 0.25], ["C", "8g", 0.0552, 0.5526, 0.4541], ["C", "8g", 0.1498, 0.166, 0.326], ["C", "8g", 0.168, 0.8003, 0.1484], ["C", "8g", 0.1662, 0.753, 0.7858], ["O", "8g", 0.0839, 0.5808, 0.3343], ["O", "8g", 0.0767, 0.8602, 0.0996], ["O", "8g", 0.1059, 0.6003, 0.5466], ["O", "8g", 0.1623, 0.226, 0.7447], ["O", "8g", 0.1875, 0.2828, 0.3982]], "relaxed_in": "r²SCAN+rVV10", "starting_structure": "a measured one from the Crystallography Open Database"}, "ground_state": {"method": "r²SCAN+rVV10", "program": "dft", "energy_above_hull_meV_per_atom": 187, "magnetic_order": "none"}, "notes_on_the_results": {"notes": ["Every transition is moved up by 1.39 eV, which makes the least direct gap 5.46 eV, as in HSE06. That is also its band gap.", "The transition across r²SCAN+rVV10's least direct gap, at the zone-boundary point k = (0.5, 0.5, 0), is forbidden or nearly so: its Kane energy 2|p|²/m is under 0.01 eV. The first transition at that point whose mean Kane energy is 1 eV or more lies 2.06 eV higher.", "Some polarisation reaches 1 per μm at 5.50 eV, but from 5.59 to 6.04 eV none does, and only at 6.11 eV do they all. By axis, it is first reached at 5.50 eV across c and 6.11 eV along c. In between, the strongest absorption falls back to 0.00 per μm, at 5.74 eV.", "Up to 12 eV, the mean ε₂, smoothed by 0.1 eV, has 5 peaks, of which the lowest in energy and the most prominent are 0.78 at 6.5 eV, 2.0 at 7.5 eV, 2.8 at 9.3 eV and 1.3 at 10.4 eV.", "A weaker band lies below the main absorption, and the onset at 1 per μm may be either's.", "The remaining notes are on the crystal's structure and ground state.", "Its volume ends 6% smaller than in the measured structure from which it began. The calculation leaves out thermal and zero-point expansion."]}, "run_times": {"this_property": ["HSE06 single point with band energies (54 atoms, 16 k-points, bands at 2 k-points): 35 s on 16 vCPUs (AMD EPYC).", "r²SCAN+rVV10 single point with independent-particle optics (54 atoms, 32 k-points, 233 bands, k·p interpolation between the k-points): 36 s on 16 vCPUs (AMD EPYC).", "r²SCAN+rVV10 single point with independent-particle optics (54 atoms, 32 k-points, 1 k-point for the optics, 82 empty bands): 25 s on 16 vCPUs (AMD EPYC).", "Together these used 26 vCPU-minutes."]}}